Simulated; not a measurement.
{"formula": "TlICl", "space_group": "I4/mmm", "property": "effective masses", "method": {"name": "r²SCAN+rVV10 without spin–orbit coupling or phonons, as the bare bands' conductivity masses, averaged over each edge's carriers at 300 K", "program": "The DFT code and BoltzTraP2 26.3.1", "known_error": "Without spin–orbit coupling, masses in compounds of Tl, Pb, Bi, Po or At can be far off, and in our tests on two lead chalcogenides were about four times the measured ones or more."}, "notes": ["A carrier's mass is the harmonic mean over directions.", "The distance to the next band is the least at one k-point, among the states within 0.1 eV of the edge.", "Spin–orbit coupling on its heavy atoms can change the masses markedly.", "Values are capped at 50 mₑ. A heavier mass is only rough, and the interpolation's noise can make it far too light.", "Coordinates of k are in the reciprocal axes of the conventional cell.", "The remaining notes are on the crystal's structure and ground state.", "The gap of a halide in r²SCAN+rVV10 is typically 25 to 35% too narrow, by our tests.", "With spin–orbit coupling a gap in r²SCAN+rVV10 is usually too narrow, so it needn't be nearer the real one than the gap without."], "structure": {"cell": {"a": 4.382, "c": 22.303}, "sites": [["Tl", "4e", 0, 0, 0.1652], ["I", "4e", 0, 0, 0.4383], ["Cl", "4e", 0, 0, 0.3014]], "relaxed_in": "r²SCAN+rVV10", "starting_structure": "a calculated one, made by putting other elements into a structure from the Materials Project or the Crystallography Open Database and relaxing it with the learned potential PET-OMat"}, "values": {"electron_mass_mₑ": 0.7, "electron_masses_by_direction_mₑ": {"in the ab plane": 2.7, "along c": 0.28}, "electron_density_of_states_mass_mₑ": 1.1, "effective_density_of_conduction_states_at_300_K_per_cm3": 3e+19, "conduction_bottom_at": "Γ", "distance_to_the_next_conduction_band_eV": 2.21, "hole_mass_mₑ": 1.8, "hole_masses_by_direction_mₑ": {"in the ab plane": 1.2, "along c": "over 50"}, "hole_density_of_states_mass_mₑ": 6.3, "effective_density_of_valence_states_at_300_K_per_cm3": 3.9e+20, "valence_top_at": "zone-boundary point k = (0.5, 0, 0.5)", "distance_to_the_next_valence_band_eV": 0.19}, "ground_state": {"method": "r²SCAN+rVV10", "program": "dft", "energy_above_hull_meV_per_atom": 14, "magnetic_order": "none"}, "notes_on_the_results": {"notes": ["Holes, whose edge lies at the zone-boundary point k = (0.5, 0, 0.5): 1.22 mₑ in the ab plane and 360 along c, with a harmonic mean of 1.83. Their density-of-states mass, with all bands and valleys, is 6.27 mₑ. At the edge's own wavevector, the next band lies 0.19 eV lower. Among the states within 0.1 eV of the edge, that vertical distance is no smaller."]}, "run_times": {"this_property": ["r²SCAN+rVV10 single point with band energies, 3 runs (6 atoms, 49 k-points): from 6 s (bands at 1 k-point) to 8 s (bands at 35 k-points) on 4 vCPUs (AMD EPYC), summing to 21 s.", "r²SCAN+rVV10 single point with band energies, 4 runs (6 atoms, 49 k-points): from 7 s (bands at 159 k-points) to 13 s (bands at 320 k-points) on 16 vCPUs, summing to 40 s.", "BoltzTraP2, band interpolation and Boltzmann transport (6 atoms, 3 bands, 417 irreducible k-points): 10 s on 4 vCPUs (Intel Xeon).", "Together these used 13 vCPU-minutes."]}}